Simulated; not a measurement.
{"formula": "LaGaBi2", "space_group": "P6/mmm", "property": "shifts of the vibrations at Γ with pressure", "method": {"name": "harmonic modes at Γ, from force constants by displacements in r²SCAN+rVV10, in cells with 2% less and more volume, with the shape and atoms relaxed", "program": "The DFT code, with our own scripts for the modes and their slopes", "known_error": "In our only test on a metal, Sb, the slope was nearly twice the measured one, while in 14 insulators without moments, half of 62 measured slopes, all under 10 cm⁻¹ per GPa, were met within 0.4."}, "notes": ["A Grüneisen parameter is −d ln ν/d ln V, and a slope is that times the frequency over the bulk modulus, both at zero pressure and 0 K.", "Under 50 cm⁻¹ neither a Grüneisen parameter nor a slope counts as a value, since a small error in the forces can change them much.", "In our tests, two codes' Grüneisen parameters differed by up to 0.15 for lines above 170 cm⁻¹, and mostly by up to 0.4 for those from 90 to 150, and none under 90 was compared. For a line near 90 cm⁻¹ that pressure softens fast, they were −5.9 and −4.4.", "In our tests on 20 non-magnetic metals in r²SCAN, 1.5 times the k-points along each axis changed the highest line's Grüneisen parameter by 3% or less in 18, and by 10 and 14% in the other two.", "The k-points can move a metal's low modes far: in our tests a denser mesh raised one by half in one metal, and made a large imaginary one real in another.", "The vibrations are calculated without spin–orbit coupling, which can shift them with such heavy atoms."], "caution": "Some of these results are doubtful; see the notes after them.", "values": {"highest_mode_slope_cm-1_per_GPa": 6.2, "highest_mode_gruneisen_parameter": 1.44, "least_gruneisen_parameter_of_modes_from_50_cm-1": 1.0, "modes": [{"frequency_cm-1": 24, "symmetry": "E2u", "allowed_in": "neither Raman nor infrared", "gruneisen_parameter": null, "slope_cm-1_per_GPa": null, "kinetic_energy_and_motion": "Bi 57%, Ga 41%"}, {"frequency_cm-1": 24, "symmetry": "A2u", "allowed_in": "infrared", "gruneisen_parameter": null, "slope_cm-1_per_GPa": null, "kinetic_energy_and_motion": "Bi 92%; stretches Ga–Bi"}, {"frequency_cm-1": 35, "symmetry": "E1u", "allowed_in": "infrared", "gruneisen_parameter": null, "slope_cm-1_per_GPa": null, "kinetic_energy_and_motion": "Bi 95%; stretches Ga–Bi"}, {"frequency_cm-1": 40, "symmetry": "B1u", "allowed_in": "neither Raman nor infrared", "gruneisen_parameter": null, "slope_cm-1_per_GPa": null, "kinetic_energy_and_motion": "Bi 86%"}, {"frequency_cm-1": 47, "symmetry": "A2g", "allowed_in": "neither Raman nor infrared", "gruneisen_parameter": null, "slope_cm-1_per_GPa": null, "kinetic_energy_and_motion": "Bi 67%, La 27%"}, {"frequency_cm-1": 47, "symmetry": "E2g", "allowed_in": "Raman", "gruneisen_parameter": null, "slope_cm-1_per_GPa": null, "kinetic_energy_and_motion": "Bi 65%, La 29%"}, {"frequency_cm-1": 49, "symmetry": "B2g", "allowed_in": "neither Raman nor infrared", "gruneisen_parameter": null, "slope_cm-1_per_GPa": null, "kinetic_energy_and_motion": "Ga 71%, Bi 29%; stretches Ga–Bi"}, {"frequency_cm-1": 55, "symmetry": "E1u", "allowed_in": "infrared", "gruneisen_parameter": 2.0, "slope_cm-1_per_GPa": 1.9, "kinetic_energy_and_motion": "Bi 80%"}, {"frequency_cm-1": 56, "symmetry": "B1g", "allowed_in": "neither Raman nor infrared", "gruneisen_parameter": 2.0, "slope_cm-1_per_GPa": 1.9, "kinetic_energy_and_motion": "Bi 56%, La 44%"}, {"frequency_cm-1": 56, "symmetry": "E1g", "allowed_in": "Raman", "gruneisen_parameter": 1.6, "slope_cm-1_per_GPa": 1.6, "kinetic_energy_and_motion": "Bi 54%, Ga 25%, La 21%"}, {"frequency_cm-1": 59, "symmetry": "A2u", "allowed_in": "infrared", "gruneisen_parameter": 1.9, "slope_cm-1_per_GPa": 1.9, "kinetic_energy_and_motion": "Bi 66%, La 20%"}, {"frequency_cm-1": 61, "symmetry": "E1u", "allowed_in": "infrared", "gruneisen_parameter": 1.0, "slope_cm-1_per_GPa": 1.1, "kinetic_energy_and_motion": "Bi 75%, La 24%"}, {"frequency_cm-1": 63, "symmetry": "E2g", "allowed_in": "Raman", "gruneisen_parameter": 1.3, "slope_cm-1_per_GPa": 1.4, "kinetic_energy_and_motion": "Bi 71%, Ga 22%"}, {"frequency_cm-1": 71, "symmetry": "B2u", "allowed_in": "neither Raman nor infrared", "gruneisen_parameter": 1.0, "slope_cm-1_per_GPa": 1.2, "kinetic_energy_and_motion": "Bi 87%"}, {"frequency_cm-1": 72, "symmetry": "B1u", "allowed_in": "neither Raman nor infrared", "gruneisen_parameter": 2.4, "slope_cm-1_per_GPa": 3.0, "kinetic_energy_and_motion": "Bi 72%, La 27%"}, {"frequency_cm-1": 75, "symmetry": "E2g", "allowed_in": "Raman", "gruneisen_parameter": 1.5, "slope_cm-1_per_GPa": 1.9, "kinetic_energy_and_motion": "Bi 88%"}, {"frequency_cm-1": 76, "symmetry": "A2g", "allowed_in": "neither Raman nor infrared", "gruneisen_parameter": 1.3, "slope_cm-1_per_GPa": 1.6, "kinetic_energy_and_motion": "Ga 94%"}, {"frequency_cm-1": 76, "symmetry": "A1g", "allowed_in": "Raman", "gruneisen_parameter": 1.6, "slope_cm-1_per_GPa": 2.1, "kinetic_energy_and_motion": "Bi 98%"}, {"frequency_cm-1": 76, "symmetry": "E2u", "allowed_in": "neither Raman nor infrared", "gruneisen_parameter": 2.7, "slope_cm-1_per_GPa": 3.5, "kinetic_energy_and_motion": "Bi 70%, La 30%"}, {"frequency_cm-1": 79, "symmetry": "E1u", "allowed_in": "infrared", "gruneisen_parameter": 1.2, "slope_cm-1_per_GPa": 1.6, "kinetic_energy_and_motion": "Bi 99%"}, {"frequency_cm-1": 79, "symmetry": "E2u", "allowed_in": "neither Raman nor infrared", "gruneisen_parameter": 2.2, "slope_cm-1_per_GPa": 2.9, "kinetic_energy_and_motion": "Ga 53%, Bi 36%; stretches Ga–Bi"}, {"frequency_cm-1": 80, "symmetry": "B2u", "allowed_in": "neither Raman nor infrared", "gruneisen_parameter": 1.4, "slope_cm-1_per_GPa": 2.0, "kinetic_energy_and_motion": "Bi 100%"}, {"frequency_cm-1": 82, "symmetry": "A2u", "allowed_in": "infrared", "gruneisen_parameter": 2.0, "slope_cm-1_per_GPa": 2.8, "kinetic_energy_and_motion": "Bi 85%, Ga 15%"}, {"frequency_cm-1": 82, "symmetry": "E1u", "allowed_in": "infrared", "gruneisen_parameter": 2.9, "slope_cm-1_per_GPa": 4.0, "kinetic_energy_and_motion": "Bi 52%, Ga 47%; stretches Ga–Bi"}, {"frequency_cm-1": 90, "symmetry": "A2u", "allowed_in": "infrared", "gruneisen_parameter": 3.0, "slope_cm-1_per_GPa": 4.6, "kinetic_energy_and_motion": "Ga 51%, Bi 49%; stretches Ga–Bi"}, {"frequency_cm-1": 90, "symmetry": "B1u", "allowed_in": "neither Raman nor infrared", "gruneisen_parameter": 3.1, "slope_cm-1_per_GPa": 4.8, "kinetic_energy_and_motion": "Ga 68%, La 17%, Bi 15%; stretches Ga–Bi"}, {"frequency_cm-1": 92, "symmetry": "E1g", "allowed_in": "Raman", "gruneisen_parameter": 2.2, "slope_cm-1_per_GPa": 3.4, "kinetic_energy_and_motion": "La 63%, Ga 36%"}, {"frequency_cm-1": 95, "symmetry": "E1u", "allowed_in": "infrared", "gruneisen_parameter": 2.1, "slope_cm-1_per_GPa": 3.4, "kinetic_energy_and_motion": "Bi 82%"}, {"frequency_cm-1": 96, "symmetry": "E2u", "allowed_in": "neither Raman nor infrared", "gruneisen_parameter": 2.7, "slope_cm-1_per_GPa": 4.4, "kinetic_energy_and_motion": "La 57%, Bi 37%"}, {"frequency_cm-1": 101, "symmetry": "E2g", "allowed_in": "Raman", "gruneisen_parameter": 2.0, "slope_cm-1_per_GPa": 3.4, "kinetic_energy_and_motion": "Bi 41%, La 39%, Ga 20%"}, {"frequency_cm-1": 105, "symmetry": "B2g", "allowed_in": "neither Raman nor infrared", "gruneisen_parameter": 2.5, "slope_cm-1_per_GPa": 4.5, "kinetic_energy_and_motion": "Bi 71%, Ga 29%; stretches Ga–Bi"}, {"frequency_cm-1": 108, "symmetry": "B1g", "allowed_in": "neither Raman nor infrared", "gruneisen_parameter": 2.1, "slope_cm-1_per_GPa": 3.8, "kinetic_energy_and_motion": "La 56%, Bi 44%"}, {"frequency_cm-1": 113, "symmetry": "E2g", "allowed_in": "Raman", "gruneisen_parameter": 2.0, "slope_cm-1_per_GPa": 3.9, "kinetic_energy_and_motion": "La 49%, Ga 39%; stretches Ga–Bi"}, {"frequency_cm-1": 113, "symmetry": "E1u", "allowed_in": "infrared", "gruneisen_parameter": 2.2, "slope_cm-1_per_GPa": 4.3, "kinetic_energy_and_motion": "La 65%, Bi 22%"}, {"frequency_cm-1": 114, "symmetry": "A2u", "allowed_in": "infrared", "gruneisen_parameter": 2.2, "slope_cm-1_per_GPa": 4.3, "kinetic_energy_and_motion": "La 58%, Bi 42%"}, {"frequency_cm-1": 117, "symmetry": "E2g", "allowed_in": "Raman", "gruneisen_parameter": 2.2, "slope_cm-1_per_GPa": 4.4, "kinetic_energy_and_motion": "La 65%, Bi 23%"}, {"frequency_cm-1": 118, "symmetry": "A2g", "allowed_in": "neither Raman nor infrared", "gruneisen_parameter": 2.1, "slope_cm-1_per_GPa": 4.2, "kinetic_energy_and_motion": "La 72%, Bi 28%"}, {"frequency_cm-1": 119, "symmetry": "A1g", "allowed_in": "Raman", "gruneisen_parameter": 1.5, "slope_cm-1_per_GPa": 3.1, "kinetic_energy_and_motion": "La 97%"}, {"frequency_cm-1": 121, "symmetry": "E1g", "allowed_in": "Raman", "gruneisen_parameter": 2.4, "slope_cm-1_per_GPa": 5.0, "kinetic_energy_and_motion": "Bi 45%, Ga 39%, La 16%; stretches Ga–Bi"}, {"frequency_cm-1": 124, "symmetry": "B2u", "allowed_in": "neither Raman nor infrared", "gruneisen_parameter": 1.7, "slope_cm-1_per_GPa": 3.5, "kinetic_energy_and_motion": "La 86%"}, {"frequency_cm-1": 127, "symmetry": "B1u", "allowed_in": "neither Raman nor infrared", "gruneisen_parameter": 2.0, "slope_cm-1_per_GPa": 4.4, "kinetic_energy_and_motion": "La 52%, Bi 27%, Ga 21%"}, {"frequency_cm-1": 132, "symmetry": "E1u", "allowed_in": "infrared", "gruneisen_parameter": 2.0, "slope_cm-1_per_GPa": 4.5, "kinetic_energy_and_motion": "La 70%, Bi 28%"}, {"frequency_cm-1": 184, "symmetry": "A1g", "allowed_in": "Raman", "gruneisen_parameter": 1.79, "slope_cm-1_per_GPa": 5.6, "kinetic_energy_and_motion": "Ga 96%; stretches Ga–Bi"}, {"frequency_cm-1": 190, "symmetry": "E1u", "allowed_in": "infrared", "gruneisen_parameter": 1.66, "slope_cm-1_per_GPa": 5.3, "kinetic_energy_and_motion": "Ga 99%; stretches Ga–Bi"}, {"frequency_cm-1": 236, "symmetry": "E2g", "allowed_in": "Raman", "gruneisen_parameter": 1.45, "slope_cm-1_per_GPa": 5.8, "kinetic_energy_and_motion": "Ga 99%"}, {"frequency_cm-1": 256, "symmetry": "B2u", "allowed_in": "neither Raman nor infrared", "gruneisen_parameter": 1.44, "slope_cm-1_per_GPa": 6.2, "kinetic_energy_and_motion": "Ga 99%"}], "bulk_modulus_GPa": 59, "percent_change_of_axes_for_1_percent_of_volume": {"a": 0.35, "c": 0.29}}, "structure": {"cell": {"a": 13.621, "c": 4.364}, "sites": [["La", "6l", 0.2257, 0.4514, 0], ["Ga", "6j", 0.1813, 0, 0], ["Bi", "1b", 0, 0, 0.5], ["Bi", "2d", "1/3", "2/3", 0.5], ["Bi", "3f", 0.5, 0, 0], ["Bi", "6k", 0.3243, 0, 0.5]], "relaxed_in": "r²SCAN+rVV10", "starting_structure": "a measured one from the Crystallography Open Database"}, "ground_state": {"method": "r²SCAN+rVV10", "program": "dft", "energy_above_hull_meV_per_atom": 0, "magnetic_order": "none"}, "notes_on_the_results": {"notes": ["If it's really a metal, free electrons largely hide the infrared lines.", "In its harmonic spectrum, by frozen waves, a mode at Γ or on the zone's boundary is too soft, beside the calculation's noise, to be sure of its frequency or that it's real."]}, "run_times": {"this_property": ["r²SCAN+rVV10 relaxation in a fixed cell, 5 runs (24 atoms, 176 k-points): from 22 s (1 step) to 64 s (4 steps) on 16 vCPUs (AMD EPYC), summing to 3.6 min.", "r²SCAN+rVV10 finite-difference Γ-point phonons with their ground state, 3 runs (24 atoms, 176 k-points): 24 to 29 min each on 16 vCPUs (AMD EPYC), summing to 77 min.", "Together these used 21 vCPU-hours."]}}